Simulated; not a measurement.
{"what": "the N 1s, Zr 3d, Hf 4f and O 1s XPS lines at a defect", "defect": "a vacancy of O", "passivant": "N", "place": "0.7 Å into the orthorhombic Hf₀.₅Zr₀.₅O₂ from interface 1, orthorhombic Hf₀.₅Zr₀.₅O₂(100) under amorphous SiO₂", "stack": "orthorhombic Hf₀.₅Zr₀.₅O₂(100) on amorphous SiO₂", "series": ["XPS lines: the passivants of one O vacancy (at O137, a vacancy of O) in a stack of orthorhombic Hf₀.₅Zr₀.₅O₂(100) on amorphous SiO₂, by the passivant"], "model": "The clean cell has 261 atoms and is 11.3 × 11.3 Å in the plane. It repeats 13 Å of orthorhombic Hf₀.₅Zr₀.₅O₂ and 13 Å of amorphous SiO₂, with no vacuum. The periodic stack has 13 Å of orthorhombic Hf₀.₅Zr₀.₅O₂(100), at its own lattice, and 13 Å of amorphous SiO₂, with two abrupt interfaces and no hydrogen. The crystal's longest axis is normal to the interfaces, so it is polarised along them, and not across them. The glass was melted and quenched between the crystal's faces, with springs to keep the crystal whole, on the learned potential NEP89, and then annealed on the learned potential PET-MAD, while a restraint kept the layers from polarising along the normal. This one was chosen from 8 that r²SCAN relaxed, by their energies, gaps, built-in fields and odd coordinations. It was made with Hf, of which Zr then replaced half, in an ordered pattern. r²SCAN aged it by keeping whichever of 252 local disturbances lowered it, and relaxed its atoms and its period. It is one model of many possible local structures.", "method": "XPS binding energies by ΔSCF in VASP 6.6.1, with plane waves to 420 eV and PAW potentials, in the screened hybrid HSE06, the meta-GGA r²SCAN and the GGA PBEsol, each self-consistent. A binding energy is the total energy with one core electron taken from one atom, less the ground state's, with the atoms held. The valence electrons relax about the hole. The hole is spherical and has no spin, and the other core electrons are frozen, so there are no multiplets, spin–orbit splittings, satellites or widths. The structures were relaxed beforehand in our DFT code's HSE06. The runs have the one k-point (¼, ¼, ¼). The electron leaves the cell, and the hole's periodic images are removed by this study's own solution of Komsa and Pasquarello's model, with the layers' calculated optical permittivities. That leaves a lone hole at its nearest interface, with the thick layer on each side going on for ever, and with any layer of under 8.5 Å between them as it is. No layer has free carriers. The defect has the lowest form that a search found near its site, from starts that were built by rule or proposed by learned potentials. It's named as it was built, and its bonds show what it became. Only a few of the added and near atoms have a hole. Most near ones were picked for a bond to an added atom or for the largest change of their potential in our DFT code, so they aren't typical. Each charge has the spin that a search for lower electronic states found in our DFT code, and keeps it with the hole. Of the charges that stayed at the defect, those given are up to three that HSE06 has lowest as the Fermi level crosses the gap of orthorhombic Hf₀.₅Zr₀.₅O₂, with the one at its top, and the neutral one of a bare O vacancy. None under −4 was tried, and those over +4 only for some impurities and added protons. The defect's own images are removed by that model too, with static permittivities, and its cell is lined up with the clean stack at the far atoms. The PAW files are Hf_sv_GW, N, O, Si_GW and Zr_sv. VASP's warning from BRMIX comes once, as a charged cell's run starts from neutral atoms' densities, and is harmless there. Where mixing didn't settle, a run went on by direct minimisation, and any error from FEXCP is that first try's.", "known_errors": "Against measurements, this study's HSE06 values (r²SCAN's at metals) were off on average by 0.32 eV (28.4%) in 55 shifts of atoms at interfaces or defects (with the right sign in 50 of the 51 of 0.3 eV or more), 0.33 eV (12.1%) in 16 shifts between layers (with the right sign in 16 of the 16 of 0.3 eV or more) and 0.42 eV (42% of a typical shift of 1 eV) in 38 lines counted from another element's or from a metal's Fermi level. Our marks are 25% with nine right signs in ten for each of the first two groups, and 0.5 eV for the third. By those, the first misses. Without GeO₂'s values, whose miss led us to change Ge's PAW file, the first group was 0.29 eV (26.6%) off, and the first misses. 49 more measured values have no calculated one. A measured peak's assignment to a bonding is itself often inferred, and some were measured on another shell, as Ga's and Ge's 3d. Of the shifts in the first two groups, O's 12 were 0.50 eV (32.1%) off. As a test of the frozen core, HSE06's shifts between gas molecules were set against all-electron ΔSCF in PySCF: N 1s was, on average over 5 shifts, 0.07 eV (2%) off; Zr 3d was, in one shift, 0.09 eV (4%) too large; Hf 4f was, on average over 3 shifts, 0.29 eV (21%) too large; O 1s was, on average over 15 shifts, 0.02 eV (1%) off. In r²SCAN, a cell of twice the area moved six shifts in three clean stacks by up to 0.04 eV (4% of a shift of 1 eV), and a 4 × 4 mesh of k-points by up to 0.01. A shift between two layers includes this model's interface dipole. Its error can only be judged from the band offsets, which have the functional's own error too. Over this study's defects the size checks average 0.02, 0.03 and 0.07 eV at charges 0, ±1 and ±2 (about 9, 3 and 6% of the initial-state changes), though far-reaching forms have none. At ±3 and ±4, where few have one, the correction for the defect's images averages 0.4 eV (25%). No higher charge has one, so those are the least sure. ", "notes": ["With the defect in charge +5, the vacancy has moved or spread from the site that is named; N262 lies 2.5 Å from the site of O137, on which it was put; 13 bonds beyond the defect's own atoms have formed or broken, so the changes include a rearrangement of the stack. ", "With the defect in charge +1, 4 bonds beyond the defect's own atoms have formed or broken, so the changes include a rearrangement of the stack.", "No value is given where it wasn't run, as r²SCAN's hole had drawn electrons into an empty level. That is so in HSE06 for N262 in charge +5.", "No value is given where the hole pulls an empty level under the filled ones, and draws electrons into it, which sudden photoemission need not do. That is so in r²SCAN and PBEsol for N262 in charge +5 and O229 in charge +5.", "A hole and its periodic images can pull an empty level under the filled ones, and the lowest state then has electrons in that level, which sudden photoemission need not put there. Where that happened or was likely, or the run didn't settle, the value is instead that of the state which direct minimisation reaches from the ground state's orbitals, with no empty bands, of which VASP warns. That is so in r²SCAN and PBEsol for Zr45 in charge +5 and Hf49 in charge +5.", "No value is given where a run didn't converge or gave no result. That is so in HSE06 for O229 in charge +5."], "conventions": "A shift is positive where the binding energy is higher, and counts from a layer's mean line in the clean stack: Zr 3d, Hf 4f and O 1s from that of the orthorhombic Hf₀.₅Zr₀.₅O₂. A mean line is that of the layer's regular inner atoms, with their mean initial state and the mean screening of up to three of them. A shift's initial-state part is that of the core's Kohn–Sham level in the ground state, and its final-state part is the rest, which comes from how the hole is screened. Each binding energy is calculated as a difference from the same line in a gas, and put on an absolute scale by the measured N 1s at 405.56 eV in NH₃ (as given in Huang, J. Chem. Theory Comput., 20, 7990, 2024) and O 1s at 539.9 eV in H₂O (as given in Huang, J. Chem. Theory Comput., 20, 7990, 2024). A shift uses no measured value. The valence edge of orthorhombic Hf₀.₅Zr₀.₅O₂ is its bulk's, at the layer's middle in the clean stack, in each functional's own bands, and a crystal's includes spin–orbit coupling. Its distance from this cell's last filled level is our DFT code's, with r²SCAN's for PBEsol. A measurement from the Fermi level is higher by that level's height over the edge. An IAO charge is an atom's charge in our DFT code's intrinsic atomic orbitals, in HSE06, without the hole. Atoms keep their numbers in the clean stack. A depth counts from the plane that divides two layers, which an interface's own atoms can lie on either side of. Interface 1 is orthorhombic Hf₀.₅Zr₀.₅O₂(100) under amorphous SiO₂. Interface 2 is orthorhombic Hf₀.₅Zr₀.₅O₂(100) over amorphous SiO₂. Added atoms follow the last. A change is an atom's binding energy with the defect, less its own in the clean stack. Places in Å count from the defect's centre, with z across the layers. In the model of the images the defect is three Gaussian charges of either sign, at that centre and 4 Å above and below it, which add up to its own and are fitted to the far atoms' levels.", "mean_lines_of_the_clean_stack": [{"line": "Hf 4f", "layer": "orthorhombic Hf₀.₅Zr₀.₅O₂", "inner_atoms": 15, "of_which_a_hole_counts_in_the_mean": 3, "shift_eV": "the zero", "Hf 4f binding energy from the valence edge of orthorhombic Hf₀.₅Zr₀.₅O₂, less that of gaseous HfF₄ from the vacuum, eV": {"HSE06": -11.66, "r²SCAN": -10.88, "PBEsol": -10.62}, "standard_deviation_of_their_initial_state_shifts_in_PBEsol_eV": 0.1, "slope_of_the_layer's_initial_state_shifts_along_z_in_PBEsol_eV_per_nm": 0.14, "part of the line that is screening by the other layers, in the continuum model, eV": 0.06}, {"line": "Zr 3d", "layer": "orthorhombic Hf₀.₅Zr₀.₅O₂", "inner_atoms": 15, "of_which_a_hole_counts_in_the_mean": 3, "shift_eV": "the zero", "Zr 3d binding energy from the valence edge of orthorhombic Hf₀.₅Zr₀.₅O₂, less that of gaseous ZrF₄ from the vacuum, eV": {"HSE06": -11.93, "r²SCAN": -11.14, "PBEsol": -10.85}, "standard_deviation_of_their_initial_state_shifts_in_PBEsol_eV": 0.07, "slope_of_the_layer's_initial_state_shifts_along_z_in_PBEsol_eV_per_nm": 0.14, "part of the line that is screening by the other layers, in the continuum model, eV": 0.05}, {"line": "O 1s", "layer": "orthorhombic Hf₀.₅Zr₀.₅O₂", "inner_atoms": 46, "of_which_a_hole_counts_in_the_mean": 3, "shift_eV": "the zero", "O 1s binding energy from the valence edge of orthorhombic Hf₀.₅Zr₀.₅O₂, eV": {"HSE06": 527.29, "r²SCAN": 527.99, "PBEsol": 528.4}, "standard_deviation_of_their_initial_state_shifts_in_PBEsol_eV": 0.2, "slope_of_the_layer's_initial_state_shifts_along_z_in_PBEsol_eV_per_nm": 0.14, "part of the line that is screening by the other layers, in the continuum model, eV": 0.05}, {"line": "O 1s", "layer": "amorphous SiO₂", "inner_atoms": 40, "of_which_a_hole_counts_in_the_mean": 3, "shift_eV": {"HSE06": 1.84, "r²SCAN": 1.93, "PBEsol": 1.84}, "O 1s binding energy from the valence edge of orthorhombic Hf₀.₅Zr₀.₅O₂, eV": {"HSE06": 529.13, "r²SCAN": 529.92, "PBEsol": 530.24}, "standard_deviation_of_their_initial_state_shifts_in_PBEsol_eV": 0.16, "slope_of_the_layer's_initial_state_shifts_along_z_in_PBEsol_eV_per_nm": -0.28, "part of the line that is screening by the other layers, in the continuum model, eV": -0.11}], "the_same_atoms_in_the_clean_stack": [{"atom": "Zr45", "place": "1.5 Å into the orthorhombic Hf₀.₅Zr₀.₅O₂ from interface 1", "bonds_angstrom": {"O137": 1.933, "O100": 2.097, "O117": 2.146, "O127": 2.158, "O134": 2.162, "O101": 2.255, "O225": 2.292}, "iao_charge": 1.57, "Zr 3d shift, eV": {"HSE06": -0.36, "r²SCAN": -0.33, "PBEsol": -0.31}, "parts_of_PBEsol's_shift_eV": {"initial_state": -0.43, "final_state": 0.12}}, {"atom": "Hf49", "place": "0.7 Å into the orthorhombic Hf₀.₅Zr₀.₅O₂ from interface 1", "bonds_angstrom": {"O137": 1.983, "O229": 2.004, "O126": 2.096, "O132": 2.162, "O115": 2.263, "O205": 2.331}, "iao_charge": 1.63, "Hf 4f shift, eV": {"HSE06": 0.27, "r²SCAN": 0.26, "PBEsol": 0.25}, "parts_of_PBEsol's_shift_eV": {"initial_state": 0.08, "final_state": 0.17}}, {"atom": "O229", "place": "1.2 Å into the amorphous SiO₂ from interface 1", "bonds_angstrom": {"Si176": 1.602, "Hf49": 2.004}, "bond_angles_degrees": [130], "iao_charge": -0.85, "O 1s shift, eV": {"HSE06": 0.04, "r²SCAN": 0.12, "PBEsol": 0.1}, "parts_of_PBEsol's_shift_eV": {"initial_state": -0.72, "final_state": 0.82}}], "with_the_defect": [{"charge": "+5", "net_spin_moment_mu_B": 0, "Fermi levels at which our DFT code's HSE06 has it lowest of the charges that stayed at the defect, in eV over the valence edge of orthorhombic Hf₀.₅Zr₀.₅O₂ where that layer comes nearest, in a gap of 5.57 eV": [0.0], "place": "1.4 Å into the amorphous SiO₂ from interface 1", "new_bonds_angstrom": {"Zr43–O135": 2.29, "Zr45–O244": 2.14, "Hf49–O106": 2.04, "Hf49–O250": 2.4, "Si159–O205": 1.62, "Si176–N262": 1.88, "Si177–O243": 1.65, "O196–N262": 1.17, "O229–N262": 1.28}, "broken_bonds_angstrom": {"Zr43–O196": 5.74, "Zr43–O205": 3.34, "Hf49–O205": 4.09, "Hf50–O196": 6.31, "Si159–O196": 4.12, "Si176–O229": 2.58, "Si177–O244": 2.96}, "atoms_with_a_hole": [{"atom": "N262", "which": "added", "place": "1.4 Å into the amorphous SiO₂ from interface 1", "bonds_angstrom": {"O196": 1.173, "O229": 1.277, "Si176": 1.878}, "bond_angles_degrees": [108, 122, 130], "iao_charge": 0.35}, {"atom": "Zr45", "which": "3.8 Å from the defect's centre", "place": "1.3 Å into the orthorhombic Hf₀.₅Zr₀.₅O₂ from interface 1", "bonds_angstrom": {"O127": 2.097, "O134": 2.135, "O244": 2.136, "O101": 2.136, "O100": 2.16, "O117": 2.165, "O225": 2.355}, "iao_charge": 1.69, "Zr 3d shift, eV": {"HSE06": 1.57, "r²SCAN": 1.51, "PBEsol": 1.41}, "parts_of_PBEsol's_shift_eV": {"initial_state": 1.42, "final_state": -0.01}, "change_eV": {"HSE06": 1.93, "r²SCAN": 1.83, "PBEsol": 1.72}, "parts_of_PBEsol's_change_eV": {"initial_state": 1.84, "final_state": -0.12}}, {"atom": "Hf49", "which": "3.1 Å from the defect's centre", "place": "1.3 Å into the orthorhombic Hf₀.₅Zr₀.₅O₂ from interface 1", "bonds_angstrom": {"O126": 1.967, "O115": 2.015, "O106": 2.036, "O132": 2.062, "O229": 2.063, "O250": 2.397}, "iao_charge": 1.56, "Hf 4f shift, eV": {"HSE06": 1.52, "r²SCAN": 1.45, "PBEsol": 1.35}, "parts_of_PBEsol's_shift_eV": {"initial_state": 1.21, "final_state": 0.14}, "change_eV": {"HSE06": 1.25, "r²SCAN": 1.19, "PBEsol": 1.09}, "parts_of_PBEsol's_change_eV": {"initial_state": 1.13, "final_state": -0.04}}, {"atom": "O229", "which": "bonded to the added N", "place": "0.2 Å into the amorphous SiO₂ from interface 1", "bonds_angstrom": {"N262": 1.277, "Hf49": 2.063}, "bond_angles_degrees": [135], "iao_charge": -0.43}], "near_atoms_angstrom": {"N262": [0.0, 0.0, 0.0], "O196": [0.51, 0.9, 0.55], "O229": [0.34, -0.35, -1.18], "Si176": [-1.27, -1.23, 0.62], "O256": [-1.66, -0.45, 1.93], "O138": [-0.25, -2.41, 0.96], "O244": [-2.02, -1.53, -0.73], "Hf49": [1.46, 0.5, -2.69], "O225": [-2.75, 0.94, -1.32], "O205": [2.24, -2.34, 0.14], "Si159": [0.86, -3.18, 0.12], "O250": [1.31, 2.63, -1.59], "O132": [2.97, 0.85, -1.33], "O235": [-2.12, 2.08, 1.62], "Si175": [2.63, 2.34, -0.64], "Si186": [-2.27, 0.86, 2.71], "O126": [-0.08, 1.51, -3.38], "Zr45": [-2.43, -0.92, -2.73]}, "PBEsol's initial-state changes of the near atoms' lines, with no hole, eV": {"O196 1s": 4.09, "O229 1s": 4.3, "Si176 2p": 1.96, "O256 1s": 1.91, "O138 1s": 2.01, "O244 1s": 1.05, "Hf49 4f": 1.13, "O225 1s": 1.3, "O205 1s": 1.97, "Si159 2p": 2.17, "O250 1s": 1.65, "O132 1s": 1.54, "O235 1s": 1.03, "Si175 2p": 1.47, "Si186 2p": 1.23, "O126 1s": 1.29}}, {"charge": "+1", "net_spin_moment_mu_B": 0, "Fermi levels at which our DFT code's HSE06 has it lowest of the charges that stayed at the defect, in eV over the valence edge of orthorhombic Hf₀.₅Zr₀.₅O₂ where that layer comes nearest, in a gap of 5.57 eV": [2.46, 2.86], "place": "0.6 Å into the orthorhombic Hf₀.₅Zr₀.₅O₂ from interface 1", "new_bonds_angstrom": {"Zr45–O244": 2.17, "Zr45–N262": 2.02, "Hf49–O106": 2.58, "Hf49–N262": 2.14, "Si177–O243": 1.65, "O244–N262": 1.49}, "broken_bonds_angstrom": {"Si177–O244": 3.22}, "atoms_with_a_hole": [{"atom": "N262", "which": "added", "place": "0.6 Å into the orthorhombic Hf₀.₅Zr₀.₅O₂ from interface 1", "bonds_angstrom": {"O244": 1.492, "Zr45": 2.025, "Hf49": 2.136}, "bond_angles_degrees": [74, 118, 122], "iao_charge": -0.54, "N 1s binding energy from the valence edge of orthorhombic Hf₀.₅Zr₀.₅O₂, eV": {"HSE06": 394.88, "r²SCAN": 395.51, "PBEsol": 396.02}}, {"atom": "Zr45", "which": "bonded to the added N", "place": "1.4 Å into the orthorhombic Hf₀.₅Zr₀.₅O₂ from interface 1", "bonds_angstrom": {"N262": 2.025, "O134": 2.121, "O127": 2.142, "O117": 2.156, "O100": 2.169, "O244": 2.17, "O101": 2.323, "O225": 2.535}, "iao_charge": 1.54, "Zr 3d shift, eV": {"HSE06": -0.3, "r²SCAN": -0.27, "PBEsol": -0.25}, "parts_of_PBEsol's_shift_eV": {"initial_state": -0.23, "final_state": -0.02}, "change_eV": {"HSE06": 0.06, "r²SCAN": 0.06, "PBEsol": 0.06}, "parts_of_PBEsol's_change_eV": {"initial_state": 0.2, "final_state": -0.14}}, {"atom": "Hf49", "which": "bonded to the added N", "place": "0.8 Å into the orthorhombic Hf₀.₅Zr₀.₅O₂ from interface 1", "bonds_angstrom": {"O229": 2.03, "O126": 2.099, "O132": 2.134, "N262": 2.136, "O115": 2.175, "O205": 2.343, "O106": 2.575}, "iao_charge": 1.57, "Hf 4f shift, eV": {"HSE06": 0.27, "r²SCAN": 0.24, "PBEsol": 0.23}, "parts_of_PBEsol's_shift_eV": {"initial_state": 0.21, "final_state": 0.02}, "change_eV": {"HSE06": 0.0, "r²SCAN": -0.02, "PBEsol": -0.02}, "parts_of_PBEsol's_change_eV": {"initial_state": 0.13, "final_state": -0.15}}, {"atom": "O229", "which": "2.6 Å from the defect's centre", "place": "1.1 Å into the amorphous SiO₂ from interface 1", "bonds_angstrom": {"Si176": 1.589, "Hf49": 2.03}, "bond_angles_degrees": [119], "iao_charge": -0.86, "O 1s shift, eV": {"HSE06": 0.31, "r²SCAN": 0.37, "PBEsol": 0.35}, "parts_of_PBEsol's_shift_eV": {"initial_state": -0.44, "final_state": 0.79}, "change_eV": {"HSE06": 0.27, "r²SCAN": 0.25, "PBEsol": 0.26}, "parts_of_PBEsol's_change_eV": {"initial_state": 0.28, "final_state": -0.02}}], "near_atoms_angstrom": {"N262": [0.0, 0.0, 0.0], "O244": [-0.91, 0.2, 1.16], "Zr45": [-1.82, 0.38, -0.8], "Hf49": [1.64, 1.35, -0.22], "Si176": [0.13, 0.63, 2.41], "O229": [1.08, 1.69, 1.7], "O115": [1.98, -0.05, -1.85], "O100": [-0.66, 0.51, -2.63], "O196": [1.2, -2.51, 0.46], "O205": [2.76, -0.47, 0.73], "O127": [-1.95, -1.7, -1.3], "Si159": [0.49, -2.18, 1.95], "O138": [0.8, -0.82, 2.74], "O126": [0.41, 2.67, -1.29], "O135": [-1.0, -2.47, 1.43], "Hf50": [-0.63, -2.96, -0.52], "Zr43": [2.56, -1.84, -0.95]}, "PBEsol's initial-state changes of the near atoms' lines, with no hole, eV": {"Zr45 3d": 0.2, "Hf49 4f": 0.13, "Si176 2p": 0.52, "O229 1s": 0.28, "O115 1s": 0.31, "O100 1s": 0.14, "O196 1s": 0.14, "O205 1s": 0.11, "O127 1s": 0.23, "Si159 2p": 0.22, "O138 1s": 0.33, "O126 1s": 0.17, "O135 1s": 0.28, "Hf50 4f": 0.21, "Zr43 3d": 0.17}}, {"charge": "−1", "net_spin_moment_mu_B": 0, "Fermi levels at which our DFT code's HSE06 has it lowest of the charges that stayed at the defect, in eV over the valence edge of orthorhombic Hf₀.₅Zr₀.₅O₂ where that layer comes nearest, in a gap of 5.57 eV": [2.87, 5.57], "place": "0.8 Å into the orthorhombic Hf₀.₅Zr₀.₅O₂ from interface 1", "new_bonds_angstrom": {"Zr45–N262": 1.95, "Hf49–N262": 2.0, "Hf50–N262": 2.59}, "atoms_with_a_hole": [{"atom": "N262", "which": "added", "place": "0.8 Å into the orthorhombic Hf₀.₅Zr₀.₅O₂ from interface 1", "bonds_angstrom": {"Zr45": 1.95, "Hf49": 2.001, "Hf50": 2.586}, "bond_angles_degrees": [95, 113, 149], "iao_charge": -0.86, "N 1s binding energy from the valence edge of orthorhombic Hf₀.₅Zr₀.₅O₂, eV": {"HSE06": 391.81, "r²SCAN": 392.48, "PBEsol": 393.13}}, {"atom": "Zr45", "which": "bonded to the added N", "place": "1.5 Å into the orthorhombic Hf₀.₅Zr₀.₅O₂ from interface 1", "bonds_angstrom": {"N262": 1.95, "O100": 2.117, "O127": 2.162, "O134": 2.179, "O117": 2.228, "O101": 2.319, "O225": 2.367}, "iao_charge": 1.43, "Zr 3d shift, eV": {"HSE06": -1.42, "r²SCAN": -1.32, "PBEsol": -1.22}, "parts_of_PBEsol's_shift_eV": {"initial_state": -1.14, "final_state": -0.08}, "change_eV": {"HSE06": -1.06, "r²SCAN": -1.0, "PBEsol": -0.91}, "parts_of_PBEsol's_change_eV": {"initial_state": -0.71, "final_state": -0.2}}, {"atom": "Hf49", "which": "bonded to the added N", "place": "0.6 Å into the orthorhombic Hf₀.₅Zr₀.₅O₂ from interface 1", "bonds_angstrom": {"N262": 2.001, "O229": 2.004, "O126": 2.123, "O132": 2.246, "O115": 2.287, "O205": 2.306}, "iao_charge": 1.5, "Hf 4f shift, eV": {"HSE06": -0.72, "r²SCAN": -0.7, "PBEsol": -0.63}, "parts_of_PBEsol's_shift_eV": {"initial_state": -0.63, "final_state": 0.0}, "change_eV": {"HSE06": -0.99, "r²SCAN": -0.95, "PBEsol": -0.88}, "parts_of_PBEsol's_change_eV": {"initial_state": -0.71, "final_state": -0.17}}, {"atom": "O229", "which": "2.9 Å from the defect's centre", "place": "1.2 Å into the amorphous SiO₂ from interface 1", "bonds_angstrom": {"Si176": 1.598, "Hf49": 2.004}, "bond_angles_degrees": [127], "iao_charge": -0.86, "O 1s shift, eV": {"HSE06": -0.24, "r²SCAN": -0.16, "PBEsol": -0.16}, "parts_of_PBEsol's_shift_eV": {"initial_state": -0.97, "final_state": 0.81}, "change_eV": {"HSE06": -0.28, "r²SCAN": -0.27, "PBEsol": -0.26}, "parts_of_PBEsol's_change_eV": {"initial_state": -0.25, "final_state": -0.01}}], "near_atoms_angstrom": {"N262": [0.0, 0.0, 0.0], "Zr45": [-1.68, 0.65, -0.75], "Hf49": [1.39, 1.43, 0.14], "Hf50": [-0.58, -2.5, -0.28], "O196": [1.27, -2.23, 0.74], "O115": [2.1, 0.28, -1.7], "O127": [-1.99, -1.45, -1.18], "O100": [-0.66, 0.82, -2.6], "O229": [0.8, 1.88, 2.0], "O135": [-0.99, -2.13, 1.67], "Si159": [0.5, -1.85, 2.19], "O205": [2.78, -0.19, 1.01], "O105": [0.9, -2.09, -1.92], "Zr43": [2.58, -1.51, -0.72], "O126": [0.39, 2.88, -1.05], "Si176": [-0.01, 0.94, 3.02], "O244": [-1.57, 0.74, 2.65]}, "PBEsol's initial-state changes of the near atoms' lines, with no hole, eV": {"Zr45 3d": -0.71, "Hf49 4f": -0.71, "Hf50 4f": -0.19, "O196 1s": -0.39, "O115 1s": -0.27, "O127 1s": -0.2, "O100 1s": -0.2, "O229 1s": -0.25, "O135 1s": -0.17, "Si159 2p": -0.21, "O205 1s": -0.24, "O105 1s": -0.12, "Zr43 3d": -0.14, "O126 1s": -0.22, "Si176 2p": -0.24, "O244 1s": -0.21}}], "agreement_of_the_functionals_on_the_changes": {"margin": 0.1, "all methods": {"on_each_atom's_sign": {"agree": 6, "disagree": 0, "too_close_to_tell": 2}, "on_each_pair's_order": {"agree": 26, "disagree": 0, "too_close_to_tell": 2}}, "r²SCAN against HSE06": {"on_each_atom's_sign": {"agree": 6, "disagree": 0, "too_close_to_tell": 2}, "on_each_pair's_order": {"agree": 26, "disagree": 0, "too_close_to_tell": 2}, "mean_difference": -0.0112, "mean_absolute_difference_as_percent_of_the_mean_size": 5.3, "mean_absolute_difference_in_changes_between_atoms_as_percent_of_their_mean_size": 5.1}, "PBEsol against HSE06": {"on_each_atom's_sign": {"agree": 6, "disagree": 0, "too_close_to_tell": 2}, "on_each_pair's_order": {"agree": 26, "disagree": 0, "too_close_to_tell": 2}, "mean_difference": -0.015, "mean_absolute_difference_as_percent_of_the_mean_size": 11.6, "mean_absolute_difference_in_changes_between_atoms_as_percent_of_their_mean_size": 11.8}}, "median minutes for one hole on 32 CPUs, with each functional starting from the last one's orbitals": {"PBEsol": 6.8, "r²SCAN": 7.3, "HSE06": 40.5}, "run_times": ["single points of the ground state in VASP, in PBEsol, then r²SCAN, then HSE06, 4 runs (261 atoms): 3,971 to 6,932 s each on 32 vCPUs (AMD EPYC, Intel Xeon).", "single points with a core hole in VASP, in PBEsol, then r²SCAN, then HSE06, 26 runs (261 atoms): 2,379 to 8,407 s each on 32 vCPUs (AMD EPYC, Intel Xeon).", "single points with a core hole in VASP, in PBEsol, then r²SCAN (261 atoms): 5,033 s on 32 vCPUs (AMD EPYC).", "single points with a core hole and no empty bands in VASP, from PBEsol's ground state, in PBEsol, then r²SCAN, 2 runs (261 atoms): 892 to 1,040 s each on 32 vCPUs (Intel Xeon)."]}